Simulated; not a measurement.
{"formula": "TiOF2", "space_group": "C222_1", "property": "orbital make-up of the electronic states", "method": {"name": "r²SCAN, with Löwdin's projections of the states", "program": "our DFT code", "known_error": "In our tests on 61 crystals, our DFT code and VASP agreed within 0.05 eV on a centre and 1 point on a share nine times in ten, but another choice of orbitals often changes a share by 10 to 60% of itself, and typically moves a centre by 0.1 eV, or by 0.3 for an early metal's d and 0.7 for a metal's p."}, "notes": ["Our DFT code projects the states on free atoms' orbitals, made orthogonal by Löwdin's method, and our own script averages over energy, so counts and shares are approximate.", "A shell's centre is the mean energy of the middle 80% of its filled states, over all its element's atoms, and its marks are the means around their 10% and 90% points. Its count includes its share of the bonds, so a formally empty shell has one too.", "What a shell has below the lowest energy that is counted, as in the 2s bands of N, O and F, is left out, so its count can be short.", "Energies are from the valence-band top, and states are counted down to −12 eV. A shell may have gaps between its marks, so its centre is a mean and needn't be a level. Weight in a distant band can pull a mark far out, and the centre too.", "The shares of the highest filled and the lowest empty state are means over any states that are degenerate with them. Those within 0.3 eV can differ, since a flatter band nearby can outweigh that state.", "The rest of the states lies in shells that aren't named, such as most elements' outer s, or in no orbital, as between the atoms. Most metals' empty p shells aren't projected on, so their neighbours' counts and shares take in part of that weight.", "The remaining notes are on the crystal's structure and ground state.", "In a wide-gap oxide of Ti, V, Nb, Ta, Mo or W, the gap in r²SCAN is typically 0 to 15% below the measured edge of absorption, by our tests."], "caution": "The crystal's structure or ground state is in some doubt; see the notes after the results.", "values": {"filled_shells": {"Ti 3d": {"electrons_per_atom": 1.8, "centre_eV": -2.88, "lower_mark_eV": -4.4, "upper_mark_eV": -0.7}, "O 2p": {"electrons_per_atom": 4.7, "centre_eV": -1.36, "lower_mark_eV": -3.3, "upper_mark_eV": -0.1}, "F 2p": {"electrons_per_atom": 5.6, "centre_eV": -2.89, "lower_mark_eV": -4.3, "upper_mark_eV": -1.4}}, "shares_within_0.3_eV_of_the_valence_band_top_percent": {"O 2p": 78, "F 2p": 14, "Ti 3d": 7, "the rest": 1}, "shares_within_0.3_eV_of_the_conduction_band_bottom_percent": {"Ti 3d": 93, "F 2p": 5, "O 2p": 1, "the rest": 1}, "shares_of_the_highest_filled_state_percent": {"O 2p": 81, "F 2p": 13, "Ti 3d": 5, "the rest": 1}, "shares_of_the_lowest_empty_state_percent": {"Ti 3d": 96, "F 2p": 2, "O 2p": 1, "the rest": 1}}, "structure": {"cell": {"a": 4.936, "b": 8.914, "c": 9.032}, "sites": [["Ti", "8c", 0.2237, 0.153, 0.3775], ["O", "4a", 0.6994, 0, 0], ["O", "4b", 0, 0.6472, 0.25], ["F", "4b", 0, 0.0221, 0.25], ["F", "4b", 0, 0.2903, 0.25], ["F", "8c", 0.1258, 0.1896, 0.9918]], "relaxed_in": "r²SCAN", "starting_structure": "a calculated one from the Alexandria database"}, "ground_state": {"method": "r²SCAN", "program": "our DFT code", "energy_above_hull_meV_per_atom": 28, "magnetic_order": "none"}, "notes_on_the_results": {"notes": ["The remaining notes are on the crystal's structure and ground state.", "The crystal's relaxation moved far from the starting structure.", "The crystal's relaxation began in space group P2_1 with 16 atoms in the primitive cell, and ended within 0.03 Å of the higher symmetry of space group C222_1.", "The crystal lies 28 meV per atom above another structure of this formula, one from our own calculations in space group P3_121."]}, "run_times": {"this_property": ["Our DFT code, r²SCAN single point with density of states (16 atoms, 108 k-points, 1,014-point k-mesh for the density of states): 54 s on 16 vCPUs (Intel Xeon)."]}}